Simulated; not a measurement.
{"formula": "Cs2NaYbBr6", "space_group": "Fm-3m", "property": "effective masses", "method": {"name": "r²SCAN+rVV10 without spin–orbit coupling or phonons, as the bare bands' conductivity masses, averaged over each edge's carriers at 300 K", "program": "The DFT code and BoltzTraP2 26.3.1"}, "notes": ["The distance to the next band is the least at one k-point, among the states within 0.1 eV of the edge.", "The masses are averaged over magnetic domains.", "Spin–orbit coupling on its heavy atoms can change the masses markedly.", "The moments are held in their order, which a real crystal may have lost at 300 K. Another order, even of nearly the same energy, can halve or double a heavy mass.", "The remaining notes are on the crystal's structure and ground state.", "r²SCAN binds trivalent Yb too weakly, by about 0.6 eV for each Yb atom beyond its usual error, and divalent YbCl₂ by 0.4, in our tests against measurement. It also puts Yb's filled 4f levels too high, which narrows the gap of a compound of divalent Yb or closes it.", "Beside the open 4f shell of trivalent Ce, Eu or Yb, the gap in r²SCAN+rVV10 usually opens at the 4f levels, and was 4 to 8 times too narrow in our tests on five oxides.", "r²SCAN+rVV10 can choose the wrong magnetic order, or give one to a crystal that really has none."], "caution": "Some of these results are doubtful; see the notes after them.", "values": {"electron_mass_mₑ": 39, "electron_density_of_states_mass_mₑ": 9.3, "effective_density_of_conduction_states_at_300_K_per_cm3": 7.1e+20, "distance_to_the_next_conduction_band_of_its_spin_eV": 4.86, "hole_mass_mₑ": 2.0, "hole_density_of_states_mass_mₑ": 5.6, "effective_density_of_valence_states_at_300_K_per_cm3": 3.3e+20, "distance_to_the_next_valence_band_of_its_spin_eV": 0.0}, "structure": {"cell": {"a": 11.147}, "sites": [["Cs", "8c", 0.25, 0.25, 0.25], ["Na", "4a", 0, 0, 0], ["Yb", "4b", 0.5, 0.5, 0.5], ["Br", "24e", 0.2546, 0, 0]], "relaxed_in": "r²SCAN+rVV10", "starting_structure": "a guess, made by putting other elements into another crystal's structure, and relaxing or resizing it with learned potentials"}, "ground_state": {"method": "r²SCAN+rVV10", "program": "dft", "energy_above_hull_meV_per_atom": 0, "magnetic_order": "antiferromagnetic"}, "notes_on_the_results": {"notes": ["HSE06 puts a band edge in another valley, so the masses may differ from these.", "The gap of these bands, 0.30 eV, is well under HSE06's, 2.63, so their edges may be other states than the real ones, or have other shapes.", "The magnetic cell is twice as large as the crystal's primitive cell. That folds the bands, so the next band can be the same one, brought from another wavevector.", "The remaining notes are on the crystal's structure and ground state.", "A distortion to a lower symmetry strains the crystal by up to 0.9%, which is averaged out in the structure that is given."], "on_the_method": {"known_error": "We have no test on magnets or on bands as narrow as its electrons', whose masses depend strongly on the functional, and whose real carriers often hop as small polarons."}}, "run_times": {"this_property": ["r²SCAN+rVV10 single point with band energies, 6 runs (20 atoms, 64 k-points, spin-polarised): from 12 s (bands at 16 k-points) to 88 s (bands at 110 k-points) on 16 vCPUs, summing to 5.6 min.", "BoltzTraP2, band interpolation and Boltzmann transport (20 atoms, 26 bands, 439 irreducible k-points): 12 s on 4 vCPUs (Intel Xeon).", "Together these used 90 vCPU-minutes."]}}